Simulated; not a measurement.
{"formula": "CsFeBr4", "space_group": "Pnma", "property": "orbital make-up of the electronic states", "method": {"name": "r²SCAN+U+rVV10 (U = 2.5 eV on Fe), with Löwdin's projections of the states", "program": "our DFT code", "known_error": "In our tests on eleven compounds of Cr to Ni, VASP's U, which acts on other orbitals than our DFT code's, gave the d states 1 to 9 points more of the valence edge, in one made the lowest empty state another band's, and moved the d states' centre up by up to 0.4 eV and the anion's p down by up to 0.6 in the five where those were compared, while another choice of orbitals often changes a share by 10 to 60% of itself."}, "notes": ["Our DFT code projects the states on free atoms' orbitals, made orthogonal by Löwdin's method, and our own script averages over energy, so counts and shares are approximate.", "A shell's centre is the mean energy of the middle 80% of its filled states, over all its element's atoms, and its marks are the means around their 10% and 90% points. Its count includes its share of the bonds, so a formally empty shell has one too.", "Energies are from the valence-band top, and states are counted down to −12 eV, or −17 for Cs 5p and Br 4p. A shell may have gaps between its marks, so its centre is a mean and needn't be a level. Weight in a distant band can pull a mark far out, and the centre too.", "The U lowers the filled states of the shell that it acts on and raises the empty ones, so these figures depend on its size.", "The shares of the highest filled and the lowest empty state are means over any states that are degenerate with them. Those within 0.3 eV can differ, since a flatter band nearby can outweigh that state.", "The rest of the states lies in shells that aren't named, such as most elements' outer s, or in no orbital, as between the atoms. Most metals' empty p shells aren't projected on, so their neighbours' counts and shares take in part of that weight.", "The empty d shell of Cs isn't projected on, so the other atoms' shares take in part of that weight.", "These states are calculated without spin–orbit coupling, which would split Br 4p and Cs 5p.", "The remaining notes are on the crystal's structure and ground state.", "A real form can lie above another if it is made at high pressure or temperature. DFT can also misrank two forms, as r²SCAN puts rutile above anatase, and hcp Co above bcc.", "In our tests on five chlorides and bromides, the gap in r²SCAN with a U was up to 1.5 eV too narrow.", "r²SCAN+U+rVV10 can choose the wrong magnetic order, or give one to a crystal that really has none."], "structure": {"cell": {"a": 12.092, "b": 7.429, "c": 9.785}, "sites": [["Cs", "4c", 0.1803, 0.25, 0.1784], ["Fe", "4c", 0.0726, 0.25, 0.6918], ["Br", "4c", 0.2345, 0.25, 0.5592], ["Br", "4c", 0.4089, 0.25, 0.9361], ["Br", "8d", 0.0815, -0.002, 0.8369]], "relaxed_in": "r²SCAN+U+rVV10 (U = 2.5 eV on Fe)", "starting_structure": "a measured one from the Crystallography Open Database"}, "values": {"filled_shells": {"Cs 5p": {"electrons_per_atom": 6.0, "centre_eV": -6.56, "lower_mark_eV": -6.6, "upper_mark_eV": -6.5}, "Fe 3d": {"electrons_per_atom": 5.9, "centre_eV": -5.32, "lower_mark_eV": -6.0, "upper_mark_eV": -1.4}, "Br 4p": {"electrons_per_atom": 5.5, "centre_eV": -1.3, "lower_mark_eV": -2.9, "upper_mark_eV": -0.3}}, "shares_within_0.3_eV_of_the_valence_band_top_percent": {"Br 4p": 96, "Fe 3d": 3, "the rest": 1}, "shares_within_0.3_eV_of_the_conduction_band_bottom_percent": {"Fe 3d": 77, "Br 4p": 20, "the rest": 3}, "shares_of_the_highest_filled_state_percent": {"Br 4p": 95, "Fe 3d": 5, "the rest": 1}, "shares_of_the_lowest_empty_state_percent": {"Fe 3d": 74, "Br 4p": 22, "the rest": 4}}, "ground_state": {"method": "r²SCAN+U+rVV10", "program": "our DFT code", "energy_above_hull_meV_per_atom": 11, "magnetic_order": "antiferromagnetic"}, "notes_on_the_results": {"notes": ["The highest energy at which Cs 5p holds most of the states is −6.47 eV, and the next band begins 0.45 eV above that.", "The remaining notes are on the crystal's structure and ground state.", "Another structure of this formula, one built by analogy with a form of CsFeI₄, in space group P2_1/c, lies 10 meV per atom below the crystal."]}, "run_times": {"this_property": ["Our DFT code, r²SCAN+U+rVV10 single point with density of states (24 atoms, 36 k-points, 240-point k-mesh for the density of states, spin-polarised): 4.2 min on 16 vCPUs (AMD EPYC)."]}}